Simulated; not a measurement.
{"formula": "NiV2O6", "space_group": "P-1", "property": "magnetic ground state among collinear orders", "method": {"name": "r²SCAN+U (U = 2.4 eV on Ni and 1 eV on V)", "program": "dft", "known_error": "On oxides and halides with a U in our tests, it told rightly whether a magnet has a net moment or is an antiferromagnet in 158 of 184, missed measured ordered moments by 0.3 μB on average, and gave an order to 10 of 11 that really have none."}, "notes": ["The moments are spins alone, and a site's is that within a sphere whose radius is about 0.4 of its atom's shortest bond.", "A label such as Ni1 counts that element's sites, in the structure's order.", "In our tests on oxides of divalent Mn or Ni, the gap in r²SCAN with a U was mostly too narrow, by up to 1.8 eV."], "caution": "Some of these results are doubtful; see the notes after them.", "structure": {"cell": {"a": 4.793, "b": 7.142, "c": 8.793, "alpha": 102.13, "beta": 90.19, "gamma": 94.42}, "sites": [["Ni", "1a", 0, 0, 0], ["Ni", "2i", 0.0082, 0.0132, 0.6671], ["V", "2i", 0.1176, 0.5828, 0.7632], ["V", "2i", 0.4527, 0.7151, 0.107], ["V", "2i", 0.4545, 0.7145, 0.4688], ["O", "2i", 0.1109, 0.8236, 0.8013], ["O", "2i", 0.1699, 0.8476, 0.1402], ["O", "2i", 0.1691, 0.8458, 0.4807], ["O", "2i", 0.2079, 0.5252, 0.2541], ["O", "2i", 0.2948, 0.5237, 0.5852], ["O", "2i", 0.2946, 0.526, 0.9225], ["O", "2i", 0.3442, 0.1662, 0.3914], ["O", "2i", 0.3458, 0.1648, 0.9912], ["O", "2i", 0.3655, 0.2114, 0.7002]], "relaxed_in": "r²SCAN+U (U = 2.4 eV on Ni and 1 eV on V)", "starting_structure": "a measured one from the Crystallography Open Database"}, "values": {"magnetic_order": "ferromagnetic", "kind_of_order_is_decided_in_this_method": false, "net_moment_μB_per_formula_unit": 2.0, "magnetisation_T": 0.24, "site_moments_μB": {"Ni1": 1.65, "Ni2": 1.67, "V1": 0.04, "V2": 0.07, "V3": 0.07, "O1": 0.03, "O3": 0.03}, "list_of_orders": [{"order": "spins opposed in all of the Ni2–Ni2 pairs at 2.90 Å, none of the Ni1–Ni1 pairs at 4.79 Å and all of the Ni1–Ni2 pairs at 7.04 Å", "energy_meV_per_magnetic_atom": -0.5}, {"order": "spins opposed in all of the Ni2–Ni2 pairs at 2.90 Å, none of the Ni1–Ni1 pairs at 4.79 Å and none of the Ni1–Ni2 pairs at 7.04 Å", "energy_meV_per_magnetic_atom": -0.4}, {"order": "spins opposed in none of the Ni2–Ni2 pairs at 2.90 Å, none of the Ni1–Ni1 pairs at 4.79 Å and all of the Ni1–Ni2 pairs at 7.04 Å", "energy_meV_per_magnetic_atom": -0.1}, {"order": "parallel spins", "energy_meV_per_magnetic_atom": 0}]}, "measured": ["The measured magnetic order is antiferromagnetic, at low temperature (quoted by Peña et al., arXiv:2008.10629, 2020).", "A real order can be non-collinear, or repeat over a longer distance than any of the few arrangements that are calculated."], "ground_state": {"method": "r²SCAN+U", "program": "dft", "energy_above_hull_meV_per_atom": 0}, "notes_on_the_results": {"notes": ["By their coarse meshes of k-points, the list's energies can be several meV off.", "The magnetic order is undecided, since the lowest states are too close to rank with confidence. One of them has opposed spins and no net moment, and the values are for another.", "No state is clearly lower than this one, of those found from 19 collinear starts. The list's distances and energies, per Ni, are from rougher runs with fewer k-points, on the structure relaxed from parallel spins. With the full k-points, and relaxed only where that promised a gain, the best other state lies 0.5 meV per Ni lower. That is so slight that parallel spins are shown by convention. The gap depends on the order: in r²SCAN+U and on the same k-points, another state, with opposed spins and no net moment, has a gap that is 0.09 eV wider. The list leaves out further states, from +0.7 up."]}}